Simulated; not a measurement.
{"formula": "NaBaPdH3", "space_group": "P6_3/mmc", "property": "self-trapping of a carrier as a small polaron", "of": {"carrier": "electron"}, "method": {"name": "r²SCAN supercell at one k-point, searched from several distortions in PBEsol, with the carrier's self-interaction avoided by taking its energy from an orbital of the distorted, neutral cell and its forces from a run with a twentieth of it", "program": "VASP 6.6.1, with our DFT code for the permittivities", "known_error": "In 34 cases in oxides and halides, of which only three were free holes, it agreed with measurement on whether a carrier traps itself."}, "notes": ["A starting distortion around a single atom was calculated for Ba and Pd, and for no other element.", "The remaining notes are on the crystal's structure and ground state.", "The gap in r²SCAN is typically 20 to 30% too narrow, by our tests."], "structure": {"cell": {"a": 6.066, "c": 6.055}, "sites": [["Na", "2a", 0, 0, 0], ["Ba", "2c", "1/3", "2/3", 0.25], ["Pd", "2d", "1/3", "2/3", 0.75], ["H", "6h", 0.8312, 0.6624, 0.25]], "relaxed_in": "r²SCAN", "starting_structure": "a measured one from the Crystallography Open Database"}, "values": {"trapping_energy_eV": 0.0}, "ground_state": {"method": "r²SCAN", "program": "our DFT code", "energy_above_hull_meV_per_atom": 0, "magnetic_order": "none"}, "notes_on_the_results": {"notes": ["The supercell has 72 atoms, and its images lie 10.5 Å apart. In that cell, at one mean-value k-point, away from Γ, VASP relaxed two starting distortions with PBEsol, in which none bound the electron, and then the likeliest of them with r²SCAN. In r²SCAN, at that k-point, the undistorted cell's lowest empty orbital is 46% on Pd, 46% on Ba and 6% on Na, counting only what lies within spheres about the atoms, which would miss much of it if it is s-like.", "No self-trapped electron was found. From the likeliest starting structure it spread too far to count as localised in both functionals, even when the forces that it exerts on the atoms were artificially increased. So the trapping energy is given as 0. A large polaron, wider than the cell, isn't ruled out."]}, "run_times": {"this_property": ["Our DFT code, r²SCAN single point (12 atoms, 4×4×4 k-mesh): 4 s on 4 vCPUs (AMD EPYC).", "Our DFT code, r²SCAN DFPT Γ-point phonons, permittivity and Born charges with their ground state (12 atoms, 5×5×5 k-mesh, further k-points of its own for the field's response): 29 s on 16 vCPUs (Intel Xeon).", "Our DFT code, r²SCAN DFPT Γ-point phonons with their ground state (12 atoms, 7×7×7 k-mesh): 37 s on 16 vCPUs (Intel Xeon)."]}}